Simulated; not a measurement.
{"formula": "Bi2ZnF11", "space_group": "Ibam", "property": "Bader charges", "method": {"name": "r²SCAN, with Bader's analysis of the density", "program": "our DFT code", "known_error": "In our tests on over 100 crystals, our DFT code's and VASP's mean charges of an element differed by 0.01 e in the median, and by about 0.3 e at most, in perchlorates, where our DFT code's match a calculation with all the electrons."}, "notes": ["Sites are numbered by element in the order of the structure's list, and are given only where an element's atoms differ by 0.05 e or more.", "A Bader charge is not an oxidation state: in a salt it's usually smaller, and in an alloy it also counts how the atoms share the space.", "Our own script averages the atoms' charges, and gives any maximum of the density on a bond between two like atoms of a non-metal or metalloid to those atoms.", "Electrons between the atoms, as in an electride, count as an atom's unless the density has a maximum there.", "The values leave out spin–orbit coupling."], "caution": "The crystal's structure or ground state is in some doubt; see the notes after the results.", "structure": {"cell": {"a": 8.21, "b": 9.782, "c": 10.318}, "sites": [["Bi", "8j", 0.1228, 0.3045, 0], ["Zn", "4a", 0, 0, 0.25], ["F", "4d", 0.5, 0, 0], ["F", "8j", 0.1422, 0.7118, 0], ["F", "16k", 0.0764, 0.141, 0.1313], ["F", "16k", 0.2282, 0.4001, 0.1536]], "relaxed_in": "r²SCAN", "starting_structure": "a calculated one from the Alexandria database"}, "values": {"mean_charges_e": {"Bi": 2.82, "Zn": 1.6, "F": -0.66}, "charges_of_unlike_sites_e": {"F1": -0.66, "F2": -0.67, "F3": -0.68, "F4": -0.63}, "mean_basin_volumes_Å3": {"Bi": 12.8, "Zn": 9.2, "F": 14.9}}, "ground_state": {"method": "r²SCAN", "program": "our DFT code", "energy_above_hull_meV_per_atom": 102, "magnetic_order": "none"}, "notes_on_the_results": {"notes": ["The basins leave out 4% of the cell, where the density is under 0.001 electrons per bohr³.", "The remaining notes are on the crystal's structure and ground state.", "The ground state's Fermi level lies about 1.5 eV above a gap of about 0.6 eV, with 2 electrons between them for every 28 atoms.", "By the formula's charges, its Bi has a partly filled s shell, so in the real crystal those ions may split into two valences and open a gap. In our tests BaBiO₃, SrBiO₃ and BiO₂ were metals with one Bi site, but had gaps in lower forms with two."]}, "run_times": {"this_property": ["Our DFT code, r²SCAN single point with Bader charges (28 atoms, 6×6×6 k-mesh): 21 s on 16 vCPUs (AMD EPYC)."]}}